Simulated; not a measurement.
{"formula": "K3Mg2CoF9", "space_group": "P-3m1", "property": "relaxed structure and formation energy", "method": {"name": "r²SCAN+U (U = 2.3 eV on Co)", "program": "dft", "known_error": "On oxides and halides with a U in our tests, it missed measured formation enthalpies by 0.03 eV per atom and volumes by 1% on average. Its competing phases and elements may have used any of our builds. Put on one zero, their energies agreed within 0.13 meV per atom in nine of ten, but about one magnetic run in fifty ended in another state."}, "notes": ["A learned potential took the relaxation's first steps, and DFT finished it. No distortion of lower symmetry was looked for, except any that an order of spins or orbitals brings, so the crystal may be unstable against one.", "The hull is built from a list of measured and predicted phases of these elements, in the same method. Most of those were relaxed by a learned potential and then loosely by DFT, which in a few left the potential's cell as it was.", "The energies of the metals with a U, and of O₂, F₂ and Cl₂, each have a shift that is fitted to measured formation enthalpies.", "In our tests on fluorides of Cr and Co, the method favoured the metal's higher valence by about 0.2 eV per metal atom, which bears on the energy above the hull.", "A label such as K1 counts that element's sites, in the structure's order.", "The formation energy is relative to bcc K, hcp Mg, Co's fitted energy and F₂'s fitted energy.", "Our list of phases has no other structure of this formula, so none was compared.", "In our tests on five chlorides and bromides, the gap in r²SCAN with a U was up to 1.5 eV too narrow. We have tested no fluoride, whose gap may be several eV too narrow.", "r²SCAN+U can choose the wrong magnetic order, or give one to a crystal that really has none."], "caution": "Some of these results are doubtful; see the notes after them.", "values": {"formation_energy_eV_per_atom": -3.29, "energy_above_hull_meV_per_atom": 1, "band_gap_eV": 3.92, "gap_is_direct": false, "least_direct_gap_eV": 3.97, "density_g_per_cm3": 3.4, "volume_Å3_per_atom": 12.89, "magnetic_order": "ferromagnetic", "kind_of_order_is_decided_in_this_method": false, "net_moment_μB_per_formula_unit": 3.0, "dimensions_of_bonding": 3, "is_polar": false, "nearest_neighbours_Å": {"Mg–F": 1.99, "Co–F": 2.04, "K–F": 2.82}, "neighbours": {"K1": "12 F (6 at 2.83 and 6 at 2.84 Å) [KF₁₂ cuboctahedron]", "K2": "12 F (3 at 2.82, 6 at 2.84 and 3 at 2.85 Å) [KF₁₂ cuboctahedron]", "Mg": "6 F at 1.99 Å [MgF₆ octahedron]", "Co": "6 F at 2.04 Å [CoF₆ octahedron]", "F1": "2 Mg at 1.99 Å (180° apart) and 4 K (2 at 2.84 and 2 at 2.85 Å)", "F2": "1 Mg at 1.99 Å, 1 Co at 2.04 Å and 4 K (1 at 2.82, 1 at 2.83 and 2 at 2.84 Å)"}, "shortest_distances_of_other_pairs_Å": {"K–Mg": 3.46, "K–Co": 3.46, "Mg–Mg": 3.98, "K–K": 3.98}, "lowest_mixture_of_other_formulas": [{"formula": "KMgF3", "space_group": "Pm-3m", "share_of_atoms": 0.667, "formation_energy_eV_per_atom": -3.59, "structure_is_from": "the Materials Project"}, {"formula": "KCoF3", "space_group": "Pm-3m", "share_of_atoms": 0.333, "formation_energy_eV_per_atom": -2.694, "structure_is_from": "the Materials Project"}], "energy_above_that_mixture_meV_per_atom": 1}, "structure": {"cell": {"a": 5.67, "c": 6.943}, "sites": [["K", "1a", 0, 0, 0], ["K", "2d", "1/3", "2/3", 0.3366], ["Mg", "2d", "1/3", "2/3", 0.8376], ["Co", "1b", 0, 0, 0.5], ["F", "3e", 0.5, 0, 0], ["F", "6i", 0.1695, 0.8305, 0.6699]], "relaxed_in": "r²SCAN+U (U = 2.3 eV on Co)", "before_relaxation": {"source": "a calculated one from the Alexandria database", "space_group": "P-3m1", "cell": {"a": 5.759, "c": 7.06}, "sites": [["K", "1a", 0, 0, 0], ["K", "2d", "1/3", "2/3", 0.3366], ["Mg", "2d", "1/3", "2/3", 0.8372], ["Co", "1b", 0, 0, 0.5], ["F", "3e", 0.5, 0, 0], ["F", "6i", 0.1689, 0.8311, 0.6697]]}}, "notes_on_the_results": {"notes": ["Another state ties with parallel spins, which are shown by convention.", "The lowest orders that were compared lie within 1 meV per magnetic atom of each other, so in this method the crystal would order only below about 10 K, if at all, unless other pairs of spins couple more strongly.", "Through its 6 F, Mg shares corners with 3 Mg (Mg–F–Mg 180°) and 3 Co. Through its 6 F, Co shares corners with 6 Mg. That count leaves out K.", "The magnetic order is undecided, since the lowest states are too close to rank with confidence.", "Occupations of the d shells' natural orbitals, out of 1 for each spin, with U = 2.3 eV on Co: Co, majority 1.00 × 5 and minority 1.00 × 2, 0.08 × 2, 0.03.", "The electrons with a U may settle in several states, and this is the lowest that a search found in this cell.", "The band gap is indirect, from L to Γ. Both edges of the gap belong to the minority spin. The least direct gap within one spin lies at M."]}, "run_times": {"relaxation_and_ground_state": ["The learned potential PET-OMat, first guess at the structure, which DFT may not use (15 atoms): 10 s on 4 vCPUs (AMD EPYC).", "r²SCAN+U single point, 8 runs: from 5 s (15 atoms, 4×4×4 k-mesh, light settings) to 21 s (15 atoms, 4×4×4 k-mesh, spin-polarised) on 4 vCPUs, summing to 92 s.", "r²SCAN+U single point, 5 runs (spin-polarised): from 7 s (15 atoms, 243 k-points) to 18 s (30 atoms, 144 k-points) on 16 vCPUs, summing to 72 s.", "r²SCAN+U search for the lowest filling of the orbitals, 2 runs (15 atoms, 18 k-points, spin-polarised, light settings): 10 to 20 s each on 4 vCPUs.", "r²SCAN+U relaxation (15 atoms, 4×4×4 k-mesh, spin-polarised, 6 steps): 16 s on 16 vCPUs (AMD EPYC).", "r²SCAN+U single point with band energies, 2 runs (15 atoms, 288 k-points, spin-polarised): 9 s (bands at 17 k-points) and 16 s (bands at 38 k-points) on 16 vCPUs.", "Together these used 39 vCPU-minutes."]}}